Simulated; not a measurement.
{"material": "amorphous Si₈₁La₁₉ oxide", "family": "silicate glasses and oxynitrides", "design": {"base": "Si", "second": "La", "second_percent": 19, "third": null, "third_percent": 0, "fourth": null, "fourth_percent": 0, "nitrogen": 0}, "nominal_atomic_percent": {"La": 6.54, "O": 65.58, "Si": 27.88}, "method": "One cell of this glass, which learned potentials quenched from the melt and DFT then relaxed. One cell's values scatter about the glass's. Springs kept the hot anions from pairing. So fast a quench leaves more disorder than a real glass has, and the composition may really crystallise or unmix. VASP then calculated the cells in r²SCAN+rVV10 at one k-point, without spin. A learned potential proposes how the ions follow a strain or a field, and directions in which it slides are pinned. That can leave one cell's modulus a fifth too high. The moduli are Voigt's averages, an upper bound. Neighbours are counted within 1.32 times the cation's usual distance to its three nearest anions, and their means are over the cations. The mean bond length averages each kind of bond's median. The formation energy is from the elements' crystals and molecules, with no correction. The electrons' responses are plain r²SCAN's. The spectrum is of independent electrons on a finer mesh, with the empty bands raised by HSE06's shift. Tauc's line is fitted where α is 30,000 to 200,000 per cm, and no gap is given where it ends well below the cells' lowest transitions. The index is at 633 nm, from ε∞ in a finite field, with that spectrum's dispersion.", "check_against_measurements": {"summary": "Against measurements on dense films and bulk glasses of oxides and oxynitrides, this method's mean error, and its root-mean-square error in a change, were: density 1% low and 5% (45 cases); Young's modulus 18% low and 21% (29 cases); index 1% high and 3% (34 cases); dielectric constant κ 3% low and 37% (76 cases); Tauc gap 13% low and 23% (31 cases, and 1 with no value). Over amorphous materials of all sorts, they were 1% high and 2% for 50 bond lengths, and 1% high and 13% for 53 coordination numbers. No formation energy or thermal conductivity was compared.", "properties": {"density": {"bar": "met", "least_change_taken_as_resolved": "12%"}, "Young's modulus": {"bar": "missed, with an error in a change of 21% (23% among films), against a bar of 11% and 64% for predicting no change", "least_change_taken_as_resolved": "26%"}, "refractive index": {"bar": "missed, with an error in a change of 4.1% among films, against a bar of 3.5% and 19% for predicting no change", "least_change_taken_as_resolved": "7%"}, "dielectric constant κ": {"bar": "missed, with an error in a change of 37% (45% among films), against a bar of 15% and 90% for predicting no change", "least_change_taken_as_resolved": "57%"}, "Tauc gap": {"bar": "missed, with an error in a change of 23%, against a bar of 9% and 39% for predicting no change", "least_change_taken_as_resolved": "26%"}, "mean bond length": {"bar": "missed, with an error in a change of 2.7% among films, against a bar of 2% and 22% for predicting no change", "least_change_taken_as_resolved": "4%"}, "mean coordination number": {"bar": "missed, with an error in a change of 13% (15% among films), against a bar of 10% and 69% for predicting no change", "least_change_taken_as_resolved": "17%"}}}, "atoms_in_the_cell": {"La": 8, "O": 68, "Si": 28}, "density_g_per_cm3": 3.339, "youngs_modulus_gpa": 70.768, "mean_coordination": 4.722, "mean_bond_length_angstrom": 1.939, "formation_energy_ev_per_atom": -3.137, "static_dielectric_constant": 8.551, "refractive_index": 1.625, "tauc_gap_ev": 6.307, "bulk_modulus_gpa": 46.082, "shear_modulus_gpa": 28.443, "electronic_dielectric_constant": 2.607, "hse06_gap_between_levels_at_gamma_ev": 5.827, "failures": [], "structure_from_the_learned_potential": {"cubic_cell_side_angstrom": 11.411, "positions_angstrom": {"La": [[9.879, 6.673, 5.067], [5.042, 3.962, 5.455], [2.328, 1.782, 3.812], [9.54, 9.602, 11.217], [0.642, 4.147, 0.845], [7.278, 6.277, 7.859], [1.569, 0.962, 10.428], [11.264, 4.099, 7.812]], "O": [[8.856, 0.199, 8.301], [11.073, 4.911, 10.044], [4.477, 1.323, 10.774], [10.345, 11.305, 3.517], [3.661, 11.095, 3.9], [8.449, 5.223, 9.66], [1.701, 6.045, 0.537], [5.251, 8.237, 0.095], [8.526, 2.731, 7.907], [1.962, 9.831, 8.293], [4.351, 3.196, 8.992], [8.492, 1.7, 10.376], [2.384, 8.041, 10.208], [0.594, 7.626, 8.31], [7.346, 2.52, 2.704], [9.668, 4.001, 6.049], [6.804, 7.611, 9.526], [7.235, 4.388, 6.068], [8.133, 9.663, 3.833], [2.823, 1.34, 1.34], [3.103, 5.616, 5.864], [9.66, 3.766, 3.439], [7.472, 10.689, 6.118], [9.801, 6.57, 7.52], [1.413, 9.121, 5.846], [11.109, 2.204, 10.888], [5.719, 9.312, 4.896], [9.784, 9.184, 8.341], [2.561, 5.031, 8.446], [0.204, 2.419, 5.018], [5.082, 9.356, 2.467], [7.428, 9.717, 10.983], [9.098, 6.887, 2.991], [10.418, 8.869, 4.815], [5.551, 0.906, 1.663], [3.15, 7.499, 7.766], [1.333, 6.903, 4.282], [1.649, 2.587, 8.533], [6.402, 0.577, 4.109], [2.124, 4.303, 3.825], [0.59, 8.452, 0.611], [1.257, 9.277, 3.208], [7.68, 4.993, 2.002], [3.449, 8.468, 4.347], [5.002, 0.069, 6.335], [3.017, 8.21, 1.314], [3.587, 2.312, 6.089], [3.896, 10.532, 0.441], [0.266, 1.961, 2.298], [2.277, 0.161, 6.348], [9.775, 5.833, 0.663], [2.332, 3.424, 10.773], [7.736, 7.42, 0.674], [11.281, 10.97, 7.12], [6.677, 1.999, 6.282], [8.866, 1.987, 5.2], [10.013, 7.365, 10.04], [5.028, 5.576, 7.43], [3.808, 0.783, 8.416], [9.651, 0.615, 1.047], [10.204, 9.219, 2.177], [6.421, 1.385, 8.921], [0.525, 5.233, 5.936], [7.791, 7.924, 5.91], [9.268, 3.195, 0.979], [4.814, 2.656, 3.532], [10.957, 11.004, 9.773], [0.506, 10.939, 1.347]], "Si": [[1.751, 5.413, 4.91], [2.044, 8.241, 8.664], [8.447, 3.605, 2.33], [0.411, 9.401, 1.893], [4.879, 1.677, 9.276], [7.299, 9.293, 5.222], [9.731, 5.734, 10.423], [10.404, 7.684, 8.477], [10.148, 2.945, 4.824], [8.103, 3.005, 6.298], [6.768, 8.234, 10.978], [9.633, 1.932, 0.049], [2.754, 3.588, 9.225], [4.344, 9.101, 1.084], [8.521, 6.355, 1.625], [9.728, 9.765, 3.713], [10.898, 0.599, 2.157], [1.354, 10.362, 6.853], [8.042, 1.496, 8.847], [3.492, 5.959, 7.436], [1.961, 7.565, 0.287], [5.983, 1.678, 3.014], [10.235, 10.761, 8.337], [1.865, 8.431, 4.448], [3.682, 0.863, 6.775], [4.463, 9.704, 3.941], [4.195, 0.686, 0.839], [6.448, 0.471, 5.72]]}}, "structure_relaxed_by_dft": {"cubic_cell_side_angstrom": 11.408, "positions_angstrom": {"La": [[9.858, 6.669, 5.081], [5.037, 3.996, 5.428], [2.334, 1.79, 3.814], [9.534, 9.591, 11.222], [0.641, 4.128, 0.833], [7.267, 6.254, 7.884], [1.596, 0.928, 10.446], [11.256, 4.041, 7.797]], "O": [[8.862, 0.217, 8.294], [11.058, 4.885, 10.012], [4.46, 1.302, 10.772], [10.34, 11.31, 3.521], [3.659, 11.092, 3.902], [8.427, 5.23, 9.686], [1.682, 6.043, 0.527], [5.256, 8.235, 0.099], [8.529, 2.746, 7.899], [1.968, 9.851, 8.293], [4.343, 3.192, 9.003], [8.492, 1.719, 10.367], [2.38, 8.057, 10.207], [0.592, 7.651, 8.295], [7.369, 2.508, 2.672], [9.648, 4.004, 6.031], [6.811, 7.636, 9.511], [7.224, 4.395, 6.053], [8.126, 9.662, 3.847], [2.82, 1.331, 1.348], [3.075, 5.599, 5.881], [9.665, 3.766, 3.43], [7.472, 10.684, 6.134], [9.785, 6.565, 7.526], [1.412, 9.126, 5.851], [11.123, 2.175, 10.872], [5.716, 9.316, 4.911], [9.775, 9.186, 8.333], [2.552, 5.034, 8.462], [0.206, 2.419, 5.035], [5.082, 9.337, 2.479], [7.432, 9.728, 10.994], [9.104, 6.9, 2.985], [10.415, 8.872, 4.828], [5.557, 0.889, 1.665], [3.148, 7.504, 7.76], [1.332, 6.904, 4.288], [1.647, 2.576, 8.526], [6.427, 0.57, 4.105], [2.11, 4.301, 3.82], [0.585, 8.453, 0.616], [1.261, 9.279, 3.212], [7.7, 4.994, 1.976], [3.452, 8.46, 4.36], [5.001, 0.084, 6.321], [3.016, 8.189, 1.321], [3.586, 2.333, 6.09], [3.883, 10.519, 0.458], [0.266, 1.967, 2.302], [2.28, 0.172, 6.333], [9.798, 5.836, 0.66], [2.327, 3.403, 10.776], [7.751, 7.426, 0.66], [11.279, 10.988, 7.121], [6.684, 2.004, 6.282], [8.86, 1.983, 5.186], [10.027, 7.358, 10.035], [5.019, 5.57, 7.436], [3.803, 0.782, 8.408], [9.643, 0.619, 1.047], [10.2, 9.229, 2.186], [6.416, 1.388, 8.92], [0.497, 5.224, 5.927], [7.777, 7.905, 5.914], [9.303, 3.204, 0.964], [4.839, 2.649, 3.534], [10.958, 10.986, 9.777], [0.504, 10.944, 1.347]], "Si": [[1.732, 5.407, 4.911], [2.045, 8.257, 8.66], [8.463, 3.605, 2.308], [0.41, 9.404, 1.899], [4.872, 1.671, 9.279], [7.296, 9.29, 5.238], [9.736, 5.73, 10.417], [10.401, 7.689, 8.471], [10.145, 2.94, 4.813], [8.101, 3.013, 6.285], [6.77, 8.242, 10.971], [9.642, 1.928, 0.037], [2.745, 3.581, 9.227], [4.341, 9.086, 1.094], [8.539, 6.363, 1.614], [9.721, 9.768, 3.724], [10.89, 0.604, 2.157], [1.355, 10.375, 6.849], [8.035, 1.508, 8.839], [3.478, 5.956, 7.444], [1.953, 7.563, 0.285], [6.008, 1.669, 3.006], [10.23, 10.762, 8.337], [1.865, 8.432, 4.454], [3.682, 0.879, 6.767], [4.463, 9.701, 3.951], [4.196, 0.676, 0.848], [6.456, 0.475, 5.718]]}}, "run_times": ["melt and quench on the learned potential PET-MAD-S 1.6 (with VASP's single points, to correct its pressure), 6 runs (96 to 104 atoms): 3,174 to 5,737 s each on 4 vCPUs (AMD EPYC, Intel Xeon).", "r²SCAN+rVV10 relaxation in VASP, 6 runs (96 to 104 atoms): 253 to 920 s each on 16 vCPUs (AMD EPYC).", "r²SCAN response to a field in VASP, 4 runs (96 to 104 atoms): 1,295 to 2,227 s each on 16 vCPUs (AMD EPYC).", "r²SCAN response to a field in VASP (again, by damped steps, as the Born charges had missed their sum rule), 2 runs (99 atoms): 2,414 to 3,061 s each on 16 vCPUs (AMD EPYC).", "r²SCAN+rVV10 force constants in VASP, 4 runs (96 to 104 atoms): 592 to 886 s each on 16 vCPUs (AMD EPYC).", "r²SCAN+rVV10 elastic constants in VASP, 6 runs (96 to 104 atoms): 725 to 1,534 s each on 16 vCPUs (AMD EPYC, Intel Xeon).", "HSE06 levels in VASP, 4 runs (96 to 104 atoms): 158 to 246 s each on 16 vCPUs (AMD EPYC, Intel Xeon).", "r²SCAN optical spectrum in VASP, 4 runs (96 to 104 atoms): 501 to 967 s each on 16 vCPUs (AMD EPYC)."]}